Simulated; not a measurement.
{"formula": "FePS", "space_group": "P2_1/c", "property": "spin–orbit splittings at the band edges", "method": {"name": "r²SCAN with spin–orbit coupling", "program": "dft", "known_error": "In our tests on 11 semiconductors with no atom heavier than tellurium, r²SCAN's split-off energies were typically 5% under the measured ones (in Carrier and Wei, arXiv:cond-mat/0403409), while its gaps are usually too narrow, and its spin splittings have had only one test against measurement (Sakano et al., arXiv:1205.3005)."}, "notes": ["The bands, and so the gap, were made self-consistent with spin–orbit coupling, with no atom moved.", "The crystal has an inversion, which with time reversal keeps every level twofold, so no band's spins are split.", "Coordinates of k are in the reciprocal axes of the conventional cell."], "caution": "The crystal's structure or ground state is in some doubt; see the notes after the results.", "values": {"r²SCAN_gap_without_the_coupling_eV": 0.67, "r²SCAN_gap_with_the_coupling_eV": 0.66, "valence_top_at": "zone-boundary point k = (0, 0.5, 0.5)", "conduction_bottom_at": "Γ", "valence_spin_splitting_meV": 0, "valence_spin_splitting_coefficient_α_eV_Å": 0, "conduction_spin_splitting_meV": 0, "conduction_spin_splitting_coefficient_α_eV_Å": 0}, "measured": ["Measured: band gap 0.25 eV (arsenopyrite type, ceramic, thermal gap, from resistivity above 500 K, resistivity vs temperature)."], "structure": {"cell": {"a": 5.499, "b": 5.489, "c": 5.543, "beta": 111.1}, "sites": [["Fe", "4e", 0.2235, 0.0008, 0.2074], ["P", "4e", 0.3524, 0.6263, 0.1266], ["S", "4e", 0.1596, 0.1255, 0.8161]], "relaxed_in": "r²SCAN", "starting_structure": "a calculated one from the Materials Project"}, "ground_state": {"method": "r²SCAN", "program": "dft", "energy_above_hull_meV_per_atom": 37, "magnetic_order": "none"}, "notes_on_the_results": {"notes": ["Without the coupling, neither edge is a threefold level that lies clear of the other bands, so no split-off energy is given.", "The remaining notes are on the crystal's structure and ground state.", "The crystal lies 37 meV per atom above another structure of this formula, one from our own calculations in space group P2_1/c too but with its atoms arranged differently.", "At its size, the gap in r²SCAN is typically 20 to 40% too narrow, by our tests, and can be under half the real one."]}, "run_times": {"this_property": ["r²SCAN+SOC single point with band energies (12 atoms, 96 k-points, with a search for the band edges): 98 s on 16 vCPUs (AMD EPYC)."]}}